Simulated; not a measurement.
{"formula": "BaLa2TiN4", "space_group": "Cmcm", "property": "relaxed structure and formation energy", "method": {"name": "r²SCAN", "program": "dft", "known_error": "On compounds other than oxides and halides in our tests, it missed measured formation enthalpies by 0.06 eV per atom and volumes by 1.6% on average. Its competing phases and elements may have used any of our builds. Put on one zero, their energies agreed within 0.13 meV per atom in nine of ten, but about one magnetic run in fifty ended in another state."}, "notes": ["A learned potential took the relaxation's first steps, and DFT finished it. No distortion of lower symmetry was looked for, except any that an order of spins or orbitals brings, so the crystal may be unstable against one.", "The hull is built from a list of measured and predicted phases of these elements, in the same method. Most of those were relaxed by a learned potential and then loosely by DFT, which in a few left the potential's cell as it was.", "In our tests the cohesive energies of 22 transition metals missed by 0.4 eV per atom on average, and a compound carries its elements' errors in proportion.", "A label such as N1 counts that element's sites, in the structure's order.", "The formation energy is relative to bcc Ba, double hcp La, ω-Ti (lower in r²SCAN than its usual form) and N₂ molecules.", "Our list of phases has no other structure of this formula, so none was compared.", "The gap in r²SCAN is typically 20 to 30% too narrow, by our tests."], "values": {"formation_energy_eV_per_atom": -1.493, "energy_above_hull_meV_per_atom": 35, "cohesive_energy_eV_per_atom": 5.71, "band_gap_eV": 1.38, "gap_is_direct": false, "least_direct_gap_eV": 1.45, "density_g_per_cm3": 5.89, "volume_Å3_per_atom": 18.3, "magnetic_order": "none", "dimensions_of_bonding": 3, "is_polar": false, "nearest_neighbours_Å": {"Ti–N": 1.87, "La–N": 2.52, "Ba–N": 2.98}, "neighbours": {"Ba": "8 N (4 at 2.98, 2 at 3.19 and 2 at 3.39 Å) [1 more N at 3.78 Å]", "La": "6 N at 2.52 to 2.70 Å, 2 Ti at 3.26 Å and 5 La (1 at 3.45, 2 at 3.67 and 2 at 3.71 Å) [LaN₆ octahedron, angles 71 to 102°]", "Ti": "4 N (2 at 1.87 and 2 at 2.05 Å) and 4 La at 3.26 Å [TiN₄ tetrahedron, angles 105 to 127°]", "N1": "4 La at 2.52 Å and 2 Ba at 3.39 Å", "N2": "2 Ti at 2.05 Å (127° apart), 2 La at 2.66 Å and 2 Ba at 3.19 Å", "N3": "1 Ti at 1.87 Å, 3 La (1 at 2.53 and 2 at 2.70 Å) and 2 Ba at 2.98 Å"}, "shortest_distances_of_other_pairs_Å": {"Ba–Ti": 3.4, "Ba–Ba": 3.67, "Ti–Ti": 3.67}, "lowest_mixture_of_other_formulas": [{"formula": "LaN", "space_group": "I4mm", "share_of_atoms": 0.5, "formation_energy_eV_per_atom": -1.531, "structure_is_from": "our own calculations"}, {"formula": "BaTiN2", "space_group": "P4/nmm", "share_of_atoms": 0.5, "formation_energy_eV_per_atom": -1.525, "structure_is_by_analogy": true}], "energy_above_that_mixture_meV_per_atom": 35}, "structure": {"cell": {"a": 3.668, "b": 12.77, "c": 12.498}, "sites": [["Ba", "4c", 0, 0.1021, 0.25], ["La", "8f", 0, 0.3705, 0.0391], ["Ti", "4c", 0, 0.8266, 0.25], ["N", "4a", 0, 0, 0], ["N", "4c", 0, 0.3981, 0.25], ["N", "8f", 0, 0.2582, 0.6278]], "relaxed_in": "r²SCAN", "before_relaxation": {"source": "a calculated one from the Alexandria database", "space_group": "Cmcm", "cell": {"a": 3.689, "b": 12.806, "c": 12.52}, "sites": [["Ba", "4c", 0, 0.1023, 0.25], ["La", "8f", 0, 0.3706, 0.0395], ["Ti", "4c", 0, 0.8272, 0.25], ["N", "4a", 0, 0, 0], ["N", "4c", 0, 0.3982, 0.25], ["N", "8f", 0, 0.2576, 0.6266]]}}, "notes_on_the_results": {"notes": ["Through its 8 N, Ba shares faces with 2 Ba, edges with 10 La and 3 Ti, and corners with 2 Ba, 4 La and 2 Ti. Through its 6 N, La shares edges with 5 Ba, 5 La and 2 Ti, and corners with 2 Ba, 3 La (La–N–La 165 to 180°) and 1 Ti. Through its 4 N, Ti shares edges with 3 Ba and 4 La, and corners with 2 Ba, 2 La and 2 Ti (Ti–N–Ti 127°).", "The LaN in the mixture lies 12 meV per atom below a measured form, which is in space group Fm-3m (COD 1537959).", "No moments survive from a start with parallel spins.", "The band gap is indirect, from the zone-boundary point k = (0.5, 0.5, 0) to the zone-boundary point k = (0, 1, 0). The least direct gap lies at the zone-boundary point k = (0.5, 0.5, 0). Here k is in the reciprocal axes of the conventional cell."]}, "run_times": {"relaxation_and_ground_state": ["The learned potential PET-MAD, first guess at the structure, which DFT may not use (16 atoms): 14 s on 4 vCPUs (AMD EPYC).", "r²SCAN single point, 2 runs (16 atoms): 24 s (40 k-points, spin-polarised) and 27 s (180 k-points) on 4 vCPUs (AMD EPYC).", "r²SCAN relaxation (16 atoms, 40 k-points, 6 steps): 21 s on 4 vCPUs (AMD EPYC).", "r²SCAN single point with band energies (16 atoms, 40 k-points, bands at 50 k-points): 11 s on 16 vCPUs (AMD EPYC).", "r²SCAN single point with band energies (16 atoms, 40 k-points, bands at 9 k-points): 19 s on 4 vCPUs (AMD EPYC).", "Together these used 9.9 vCPU-minutes."]}}